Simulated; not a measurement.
{"formula": "C17H13ClO2", "space_group": "P2_1", "property": "Bader charges", "method": {"name": "r²SCAN+rVV10, with Bader's analysis of the density", "program": "our DFT code", "known_error": "In our tests on over 100 crystals, our DFT code's and VASP's mean charges of an element differed by 0.01 e in the median, and by about 0.3 e at most, in perchlorates, where our DFT code's match a calculation with all the electrons."}, "notes": ["Sites are numbered by element in the order of the structure's list, and are given only where an element's atoms differ by 0.05 e or more.", "A Bader charge is not an oxidation state: in a salt it's usually smaller, and in an alloy it also counts how the atoms share the space.", "Our own script averages the atoms' charges, and gives any maximum of the density on a bond between two like atoms of a non-metal or metalloid to those atoms.", "The remaining notes are on the crystal's structure and ground state.", "In a crystal of molecules, the gap in r²SCAN+rVV10 was typically 35 to 45% narrower than by G₀W₀ in our tests."], "structure": {"cell": {"a": 7.858, "b": 5.216, "c": 16.07, "beta": 98.08}, "sites": [["C", "2a", -0.0051, -0.0132, 0.3644], ["C", "2a", 0.0473, 0.8169, 0.4302], ["C", "2a", 0.0606, 0.3289, 0.2646], ["C", "2a", 0.0851, 0.5376, 0.8242], ["C", "2a", 0.1155, 0.1606, 0.34], ["C", "2a", 0.1337, 0.7596, 0.9655], ["C", "2a", 0.1812, 0.4959, 0.6808], ["C", "2a", 0.167, 0.5559, 0.9143], ["C", "2a", 0.1962, 0.6537, 0.7596], ["C", "2a", 0.2126, 0.7725, 0.0485], ["C", "2a", 0.2145, 0.8232, 0.4718], ["C", "2a", 0.2804, 0.3636, 0.9471], ["C", "2a", 0.2823, 0.1679, 0.3822], ["C", "2a", 0.3178, 0.3827, 0.6559], ["C", "2a", 0.325, 0.5789, 0.0793], ["C", "2a", 0.3321, 0, 0.4485], ["C", "2a", 0.3609, 0.3739, 0.0296], ["H", "2a", 0.0425, 0.1775, 0.5512], ["H", "2a", 0.0435, 0.9075, 0.941], ["H", "2a", 0.0575, 0.3361, 0.8082], ["H", "2a", 0.1388, 0.5012, 0.2636], ["H", "2a", 0.1879, 0.931, 0.0887], ["H", "2a", 0.2524, 0.6912, 0.5232], ["H", "2a", 0.3078, 0.2655, 0.5997], ["H", "2a", 0.3048, 0.2023, 0.9079], ["H", "2a", 0.3292, 0.688, 0.7866], ["H", "2a", 0.3733, 0.3048, 0.3629], ["H", "2a", 0.4442, 0.4051, 0.6917], ["H", "2a", 0.4489, 0.2242, 0.0549], ["H", "2a", 0.4623, 0.0057, 0.4815], ["O", "2a", 0.0698, 0.1859, 0.1895], ["O", "2a", 0.1139, 0.8968, 0.7405], ["Cl", "2a", 0.4259, 0.5959, 0.1829]], "relaxed_in": "r²SCAN+rVV10", "starting_structure": "a measured one from the Crystallography Open Database"}, "values": {"mean_charges_e": {"C": 0.09, "H": 0.07, "O": -1.08, "Cl": -0.27}, "charges_of_unlike_sites_e": {"C1": -0.02, "C2": -0.04, "C3": 1.01, "C4": 0.48, "C5": -0.04, "C6": -0.03, "C7": -0.04, "C8": -0.03, "C9": 0.47, "C10": 0.0, "C11": -0.05, "C12": -0.04, "C13": -0.04, "C14": -0.06, "C15": 0.02, "C16": -0.05, "C17": 0.01, "H1": 0.07, "H2": 0.09, "H3": 0.05, "H4": 0.08, "H5": 0.1, "H6": 0.06, "H7": 0.05, "H8": 0.07, "H9": 0.07, "H10": 0.05, "H11": 0.06, "H12": 0.08, "H13": 0.04}, "mean_basin_volumes_Å3": {"C": 10.1, "H": 6.6, "O": 14.5, "Cl": 31.2}}, "ground_state": {"method": "r²SCAN+rVV10", "program": "our DFT code", "energy_above_hull_meV_per_atom": 239, "magnetic_order": "none"}, "notes_on_the_results": {"notes": ["The basins leave out 3% of the cell, where the density is under 0.001 electrons per bohr³.", "The remaining notes are on the crystal's structure and ground state.", "Its volume ends 5% smaller than in the measured structure from which it began. The calculation leaves out thermal and zero-point expansion."]}, "run_times": {"this_property": ["Our DFT code, r²SCAN+rVV10 single point with Bader charges (66 atoms, 60 k-points): 43 s on 16 vCPUs (AMD EPYC)."]}}